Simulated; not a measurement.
{"defect": "a vacancy of O", "place": "5.2 Å into the amorphous SiO₂ from interface 2, the C face, (000-1), of 4H-SiC under SiO₂", "stack": "SiO₂ on the polar faces of 4H-SiC (model 3)", "series": ["the O vacancy in a stack of SiO₂ on the polar faces of 4H-SiC (model 3), by its depth at interface 2, the C face, (000-1), of 4H-SiC under SiO₂"], "model": "The clean cell has 280 atoms and is 11.1 × 11.1 Å in the plane. It repeats 15 Å of 4H-SiC and 12 Å of amorphous SiO₂, with no vacuum. In the plane the 4H-SiC has r²SCAN's lattice constant (a = 3.078 Å). The film is one small, fully bonded network of about 2.2 g/cm³, which stands in for the glass. Interface 1 has 11 Si–O bonds to the film, with one C adatom on a hollow between three Si (the H3 site). Interface 2 has six C–Si and three C–O bonds to the film. The cell is one of 48 networks that were annealed by switching bonds under a model of springs, with eight H atoms on chosen sorts of site. The learned potential PET-MAD relaxed the lowest, and r²SCAN chose among eight for a low energy, a clean gap, a small field in the channel and a usual density. The cell was aged until 47 anneals and pushes with PET-MAD proposed nothing that r²SCAN put 0.01 eV lower. r²SCAN then relaxed its atoms and its period. A real interface has many local structures, and this is only one.", "method": "Plane-wave PAW DFT in our DFT code, with waves that fade out about a cutoff of 510 eV and end at 561, the one k-point (¼, ¼, ¼) and 0.01 eV of Gaussian smearing. The meta-GGA r²SCAN and the screened hybrid HSE06 each relaxed all the atoms, at a fixed lattice. The learned potential PET-MAD, which knows no charge, relaxed 48 starts near this site and proposed 13 forms. Rough neutral single points, and then the relaxed states' orbitals, suggested which charges could be stable with the Fermi level between about -1.6 and 4.7 eV on HSE06's scale below. No charge past ±4 was tried, nor past ±2 in a cell that differs from the clean one only by an O atom or an added H. r²SCAN relaxed the likeliest forms, and some that were built by rule, with the charge +2, +1 or 0. In each charge that it held, it also relaxed any new form among the lowest two that another learned potential found from those forms and 32 or more distortions. That search had two rounds, whose starts and forms are counted together, repeats included. The second had more and other distortions, and handed up to twice as many forms to r²SCAN. HSE06 relaxed the lowest of them and further starts, with the charge +2, +1 or 0. Each charge's lowest state was then solved again, in every functional, with a free spin and a search for lower electronic states. A charge counts only if it stays at the defect. Its periodic images are removed by this study's own solution of Komsa and Pasquarello's model, with a Gaussian charge and a fitted dipole between layers of calculated permittivity, lined up at the far atoms. As a check, HSE06 relaxed each state again in a cell of twice the area, without that search. A layer's band edges are calculated apart, in the same functional on a k-mesh, and lined up by the potential at its inner atoms. They are the bulk material's, and lack a thin layer's confinement, though a monolayer's are those of the lone sheet. A crystal's have r²SCAN's shift from spin–orbit coupling, which nothing else has, and a glass's lie in the tails of its bands. No energy has vibrations or temperature.", "known_errors": "Against 10 measured levels of dangling bonds at Si and SiC under SiO₂, HSE06 was 0.58 eV off on average (28% of the gap). That failed our check, as it did no better between like cases than predicting no change. On Si its +1/0 levels were on average 0.31 eV too low (28%), and its 0/−1 levels 0.13 eV too high (12%). On SiC those of a C adatom over a second-layer C, which may not be the measured centre, were 2.01 eV too high (62%). On the hollow site, which was tried afterwards, its +1/0 level was 0.43 eV too low (13%), and its 0/−1 level 0.92 eV too high (28%). Against 46 measured levels of main-group defects in bulk crystals, placed in the middle of such stacks' channels, HSE06 gave a value for 43, and was 0.13 eV off on average (7% of the gap). That missed our marks, but beat predicting no change between like cases. Against 24 measured levels of transition metals placed likewise, HSE06 was 0.18 eV off on average (13% of the gap). That passed our check. Against 9 measured levels in insulators, which are less surely assigned, HSE06 gave a value for 7, and was 0.54 eV off on average (8% of the insulator's calculated gap), mostly too low. That missed our marks, but beat predicting no change between like cases. Against 36 measured valence offsets at insulators, HSE06 was 0.73 eV off on average (36% of their size), mostly too low. That missed our marks, but beat predicting no change between like cases. HSE06's isotropic hyperfine couplings were a median of 22% from 9 measured ones. That missed our marks, but beat predicting no change between like cases. This stack's HSE06 barrier for holes from 4H-SiC into amorphous SiO₂, at its (0001) face, is 0.30 eV (11%) under the median of 4 laboratories' measurements, which span 1.1 eV. This stack's HSE06 barrier for electrons from the valence edge of 4H-SiC into amorphous SiO₂, at its (0001) face, is 1.05 eV (18%) under one laboratory's measurement. A 4×4 k-mesh moved r²SCAN's formation energies of seven defects by up to 0.03 eV (about 1%) in a stack on Si that is 12 Å wide, and a Si vacancy's by 0.18 eV (about 5%) in one of 11 Å. The search for forms had one round unless the method says two, and it can miss a lower one, above all in a glass. After one round, a harder search put some charge over 0.1 eV lower in r²SCAN in 18 of 70 random defects, by 0.55 eV on average (19% of those formation energies) and up to 1.3. After two, a third round did so in 8 of 50 others, by 0.47 eV on average (23% of those formation energies) and up to 1.0. A state with fewer than two unpaired electrons had our DFT code's light search for lower electronic states, and its standard one lowered none of 180 such states. In 139 defects, VASP's r²SCAN levels on the same structures differed by 0.02 eV on average (0.8% of the first layer's HSE06 gap).", "notes": ["A cell of twice the area moves HSE06's energy of charge +2 by +0.22 eV, so the values aren't converged to better than that.", "The defect may have further levels in its own layer's wider gap, since a charge whose orbital lies in the bands of 4H-SiC can't be kept on it here."], "conventions": "Edges, levels and orbitals count from each functional's own valence edge of 4H-SiC, where that layer comes nearest to the defect. A formation energy has the Fermi level there, and exchanges atoms with O₂ molecules. Atoms keep their numbers in the clean stack. The near atoms' places count from the defect's centre, with z across the layers. Each is at its periodic image nearest that, so a bond may cross the cell's edge. An IAO charge is an atom's charge in our DFT code's intrinsic atomic orbitals. A distortion includes any shift of whole layers against each other, which so small a cell can exaggerate.", "the_site_in_the_clean_stack_in_HSE06": {"atoms": [{"atom": "O270", "bonds_angstrom": ["Si 1.619", "Si 1.630"], "bond_angles_degrees": [152.6], "iao_charge": -0.92}], "distances_between_its_neighbours_angstrom": [3.16]}, "band_edges_eV": {"HSE06": {"4H-SiC": {"valence": 0.0, "conduction": 3.13}, "amorphous SiO₂": {"valence": -2.49, "conduction": 4.98}}, "HISS": {"4H-SiC": {"valence": 0.0, "conduction": 3.67}, "amorphous SiO₂": {"valence": -2.86, "conduction": 5.68}}, "TASK": {"4H-SiC": {"valence": 0.0, "conduction": 2.96}, "amorphous SiO₂": {"valence": -2.27, "conduction": 6.23}}, "r²SCAN": {"4H-SiC": {"valence": 0.0, "conduction": 2.6}, "amorphous SiO₂": {"valence": -2.07, "conduction": 4.3}}, "G₀W₀ from HSE06, in the bulk crystal, on HSE06's scale, with no like correction to the defect's levels": {"known_error": "G₀W₀'s edges aren't shown to be better than the hybrids'. It has no vertex terms or vibrations, its gap of Si is 1.41 eV, or 26% over the 1.12 measured at room temperature, and a start from r²SCAN made seven crystals' gaps 6 to 15% narrower.", "4H-SiC": {"valence": -0.68, "conduction": 3.01}}}, "lowest held charges as the Fermi level rises through the gap of 4H-SiC": {"HSE06": ["+2", "0"], "HISS": ["+2", "0"], "TASK": ["+2", "0"], "r²SCAN": ["+2", "0"]}, "charge_transition_levels": [{"charges": "+2/+1", "eV": {"HSE06": 1.12, "HISS": 1.41, "TASK": 0.65, "r²SCAN": 0.61}, "against 4H-SiC": {"in the gap": ["HSE06", "HISS", "TASK", "r²SCAN"]}, "in_HSE06": {"both_charges_can_be_the_lowest": false, "mass_weighted_distortion_angstrom_root_u": 4.3, "from the edges of 4H-SiC, eV": {"over_valence": 1.12, "under_conduction": 2.01}, "from the edges of amorphous SiO₂, eV": {"over_valence": 3.62, "under_conduction": 3.86}, "at the fixed atoms of charge +2": {"vertical_level_eV": 3.31, "relaxation_energy_eV": 2.19}, "eV in a cell of twice the area": 0.98}}, {"charges": "+2/0", "eV": {"HSE06": 0.65, "HISS": 1.02, "TASK": 0.26, "r²SCAN": 0.16}, "against 4H-SiC": {"in the gap": ["HSE06", "HISS", "TASK", "r²SCAN"]}, "in_HSE06": {"both_charges_can_be_the_lowest": true, "mass_weighted_distortion_angstrom_root_u": 11.2, "note": "The two charges differ in their bonds, so the distortion and any relaxation energy include that rebonding, which may have a barrier.", "from the edges of 4H-SiC, eV": {"over_valence": 0.65, "under_conduction": 2.49}, "from the edges of amorphous SiO₂, eV": {"over_valence": 3.14, "under_conduction": 4.33}, "eV in a cell of twice the area": 0.54}}, {"charges": "+1/0", "eV": {"HSE06": 0.17, "HISS": 0.63, "TASK": -0.13, "r²SCAN": -0.29}, "against 4H-SiC": {"in the gap": ["HSE06", "HISS"], "under the valence edge": ["TASK", "r²SCAN"]}, "in_HSE06": {"both_charges_can_be_the_lowest": false, "mass_weighted_distortion_angstrom_root_u": 13.4, "note": "The two charges differ in their bonds, so the distortion and any relaxation energy include that rebonding, which may have a barrier.", "from the edges of 4H-SiC, eV": {"over_valence": 0.17, "under_conduction": 2.96}, "from the edges of amorphous SiO₂, eV": {"over_valence": 2.67, "under_conduction": 4.81}, "eV in a cell of twice the area": 0.09}}], "U = E(q+1) + E(q−1) − 2E(q), in eV, by q": {"+1": {"HSE06": -0.95, "HISS": -0.79, "TASK": -0.78, "r²SCAN": -0.9}}, "charge_states": [{"charge": "+2", "formation_energy_eV": {"HSE06": 4.56, "HISS": 4.32, "r²SCAN": 5.66}, "in_HSE06": {"net_spin_moment_mu_B": 0, "atoms": [{"atom": "Si212", "bonds_angstrom": {"O240": 1.582, "O242": 1.593, "O236": 1.645, "O280": 1.753}, "bond_angles_degrees": [86.4, 110.3, 110.8, 112.1, 113.6, 121.5], "iao_charge": 1.83, "iao_charge_in_the_clean_stack": 1.83}, {"atom": "Si218", "bonds_angstrom": {"O259": 1.553, "O227": 1.56, "O219": 1.574}, "bond_angles_degrees": [110.3, 122.6, 127.0], "iao_charge": 1.91, "iao_charge_in_the_clean_stack": 1.84}], "distances_across_the_defect_angstrom": {"Si212–Si218": 4.89}, "new_bonds_angstrom": {"Si212–O280": 1.75}, "largest_move_of_a_host_atom_angstrom": {"within 5 Å": 0.97, "beyond": 0.24}, "localised_orbitals": [{"eV": 2.65, "spin": "both", "filling": 0.0, "share_on_the_near_atoms": 0.87, "largest_shares": {"Si218": 0.43, "O227": 0.14, "O219": 0.13, "O259": 0.08}}, {"eV": 3.58, "spin": "both", "filling": 0.0, "share_on_the_near_atoms": 0.87, "largest_shares": {"Si218": 0.46, "O227": 0.11, "O219": 0.11, "O259": 0.09}}], "included_correction_for_periodic_images_eV": 0.53, "near_atoms_angstrom": {"Si218": [-0.77, 0.84, -2.1], "O242": [1.24, -1.93, 1.03], "O219": [-0.28, 2.13, -1.35], "Si212": [1.66, -0.65, 1.88], "O227": [-2.04, 0.0, -1.78], "O240": [2.5, 0.36, 1.0], "O236": [0.59, 0.12, 2.87], "O232": [2.33, 1.83, -1.14], "O259": [0.25, 0.43, -3.19], "O262": [-2.02, -2.44, -0.8], "Si214": [1.23, 2.87, -1.71], "Si192": [3.38, 1.22, -0.07], "Si209": [-2.9, -1.47, -1.75], "O256": [-2.8, -2.05, 1.6], "Si206": [0.85, -3.46, 1.49], "Si204": [-2.15, -3.17, 0.66], "O244": [-0.73, -3.6, 1.29], "O280": [2.49, -1.15, 3.35]}}, "change of HSE06's formation energy in a cell of twice the area, eV": 0.22}, {"charge": "+1", "formation_energy_eV": {"HSE06": 5.69, "HISS": 5.73, "r²SCAN": 6.27}, "in_HSE06": {"net_spin_moment_mu_B": 1, "atoms": [{"atom": "Si212", "bonds_angstrom": {"O240": 1.575, "O242": 1.588, "O236": 1.649, "O280": 1.782}, "bond_angles_degrees": [85.2, 109.0, 111.9, 112.4, 112.8, 122.1], "iao_charge": 1.84, "iao_charge_in_the_clean_stack": 1.83}, {"atom": "Si218", "bonds_angstrom": {"O259": 1.621, "O227": 1.638, "O219": 1.652}, "bond_angles_degrees": [100.6, 108.7, 118.0], "iao_charge": 1.4, "iao_charge_in_the_clean_stack": 1.84}], "distances_across_the_defect_angstrom": {"Si212–Si218": 5.37}, "new_bonds_angstrom": {"Si212–O280": 1.78}, "largest_move_of_a_host_atom_angstrom": {"within 5 Å": 1.29, "beyond": 0.25}, "hirshfeld_spins": {"Si218": 0.7}, "hyperfine_couplings_MHz": [{"atom": "Si218", "isotope": "Si-29", "isotropic": -1205.4, "principal_values": [-1317.7, -1149.6, -1148.8]}, {"atom": "O227", "isotope": "O-17", "isotropic": -95.1, "principal_values": [-118.0, -84.4, -83.0]}, {"atom": "O219", "isotope": "O-17", "isotropic": -84.0, "principal_values": [-107.1, -72.8, -72.0]}, {"atom": "O259", "isotope": "O-17", "isotropic": -64.3, "principal_values": [-81.5, -56.0, -55.3]}], "localised_orbitals": [{"eV": 0.33, "spin": "up", "filling": 1.0, "share_on_the_near_atoms": 0.94, "largest_shares": {"Si218": 0.63, "O219": 0.1, "O227": 0.1}}, {"eV": 3.67, "spin": "down", "filling": 0.0, "share_on_the_near_atoms": 0.82, "largest_shares": {"Si218": 0.55, "O227": 0.09, "O219": 0.08}}], "included_correction_for_periodic_images_eV": 0.04, "near_atoms_angstrom": {"O219": [-0.28, 2.1, -1.32], "O242": [1.24, -1.97, 1.03], "Si212": [1.65, -0.67, 1.85], "O227": [-2.01, -0.1, -1.68], "O240": [2.51, 0.34, 1.0], "Si218": [-1.19, 1.16, -2.33], "O236": [0.59, 0.1, 2.86], "O232": [2.35, 1.8, -1.17], "O259": [-0.04, 0.58, -3.31], "O262": [-2.07, -2.57, -0.8], "Si214": [1.16, 2.78, -1.7], "Si192": [3.38, 1.19, -0.09], "Si209": [-2.87, -1.48, -1.72], "O256": [-2.79, -2.05, 1.61], "Si206": [0.84, -3.5, 1.49], "Si204": [-2.16, -3.2, 0.68], "O244": [-0.74, -3.63, 1.32], "O280": [2.49, -1.16, 3.34]}}, "change of HSE06's formation energy in a cell of twice the area, eV": 0.08, "higher_forms_without_the_electronic_search": {"r²SCAN": [{"eV_higher": 0.04, "net_spin_moment_mu_B": 1, "new_bonds_angstrom": {"Si212–O280": 1.79}}, {"eV_higher": 0.51, "net_spin_moment_mu_B": 1}]}}, {"charge": "0", "formation_energy_eV": {"HSE06": 5.86, "HISS": 6.36, "r²SCAN": 5.98}, "in_HSE06": {"net_spin_moment_mu_B": 0, "atoms": [{"atom": "Si212", "bonds_angstrom": {"O240": 1.628, "O242": 1.636, "O236": 1.686, "Si218": 2.55}, "bond_angles_degrees": [100.2, 102.9, 105.7, 107.4, 109.4, 129.9], "iao_charge": 1.36, "iao_charge_in_the_clean_stack": 1.83}, {"atom": "Si218", "bonds_angstrom": {"O227": 1.643, "O219": 1.647, "O259": 1.652, "Si212": 2.55}, "bond_angles_degrees": [100.0, 100.8, 104.6, 116.0, 116.7, 117.8], "iao_charge": 1.42, "iao_charge_in_the_clean_stack": 1.84}], "distances_across_the_defect_angstrom": {"Si212–Si218": 2.55}, "new_bonds_angstrom": {"Si212–Si218": 2.55}, "largest_move_of_a_host_atom_angstrom": {"within 5 Å": 0.41, "beyond": 0.15}, "included_correction_for_periodic_images_eV": 0.0, "near_atoms_angstrom": {"Si218": [-0.19, 0.43, -1.19], "Si212": [1.01, -0.29, 0.93], "O227": [-1.72, -0.13, -1.44], "O219": [-0.01, 2.07, -1.11], "O242": [1.22, -1.91, 0.8], "O240": [2.45, 0.45, 0.72], "O236": [0.65, 0.04, 2.55], "O259": [0.59, 0.13, -2.61], "O262": [-2.01, -2.62, -0.76], "Si209": [-2.71, -1.42, -1.61], "O232": [2.63, 2.01, -1.36], "Si214": [1.29, 2.86, -1.72], "Si192": [3.48, 1.28, -0.19], "Si206": [0.91, -3.38, 1.41], "O256": [-2.77, -2.09, 1.64], "Si204": [-2.1, -3.23, 0.72], "O244": [-0.68, -3.64, 1.34]}}, "change of HSE06's formation energy in a cell of twice the area, eV": 0.0, "higher_forms_without_the_electronic_search": {"r²SCAN": [{"eV_higher": 2.85, "net_spin_moment_mu_B": 0, "new_bonds_angstrom": {"Si212–O280": 1.81}}]}}], "to_add_to_HSE06's_formation_energies_eV": {"with O from amorphous SiO₂ that is in equilibrium with the element Si": -4.29}, "agreement_of_the_functionals": {"formation_energies_of_one_sign": "3 of 3"}, "run_times": ["r²SCAN relaxation in our DFT code, 13 runs (279 to 280 atoms): 40 to 382 s each on 16 vCPUs (AMD EPYC, Intel Xeon).", "search of the defect's forms with the learned potential PET-MAD, 2 runs (279 atoms): 291 to 723 s each on 16 vCPUs (AMD EPYC).", "r²SCAN single point with a search for lower states in our DFT code, 4 runs (279 to 280 atoms): 90 to 312 s each on 16 vCPUs (AMD EPYC, Intel Xeon).", "r²SCAN rough single points on the proposed forms in our DFT code, 4 runs (279 atoms): 79 to 138 s each on 16 vCPUs (AMD EPYC, Intel Xeon).", "relaxations with a learned potential, and not DFT, 6 runs (279 atoms): 6 to 12 s each on one shared H100.", "HSE06 relaxation in our DFT code, 4 runs (279 to 280 atoms): 253 to 2,458 s each on 16 vCPUs (AMD EPYC, Intel Xeon).", "HSE06 single point with a search for lower states in our DFT code (280 atoms): 31 s on one H200.", "HSE06 single point with a search for lower states in our DFT code, 5 runs (279 atoms): 455 to 3,511 s each on 32 vCPUs (AMD EPYC, Intel Xeon).", "HISS single point with a search for lower states in our DFT code, 3 runs (279 atoms): 652 to 1,153 s each on 32 vCPUs (AMD EPYC, Intel Xeon).", "HISS single point with a search for lower states in our DFT code (280 atoms): 70 s on one H200.", "TASK single point with a search for lower states in our DFT code, 4 runs (279 to 280 atoms): 89 to 392 s each on 16 vCPUs (AMD EPYC, Intel Xeon).", "HSE06 relaxation in our DFT code (560 atoms): 70 s on one H200.", "HSE06 relaxation in our DFT code, 3 runs (559 atoms): 35 to 69 s each on one H100."]}